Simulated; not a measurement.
{"formula": "InGeS3", "space_group": "P-31m", "property": "quasiparticle band gap", "method": {"name": "G₀W₀ from r²SCAN, without phonons or spin–orbit coupling, but for the values that name the coupling", "program": "dft", "known_error": "In our tests on 16 semiconductors with heavy atoms, none an oxide, G₀W₀ from r²SCAN missed the measured band gap by 0.2 eV on average without spin–orbit coupling, and by 0.13 with it."}, "notes": ["For the gap with spin–orbit coupling, each band edge is moved as the coupling moves it in r²SCAN.", "The DFT code gives the quasiparticle levels, and our own scripts extrapolate them in plane waves and k-points and interpolate them onto a denser mesh of k-points.", "Coordinates of k are in the reciprocal axes of the conventional cell."], "caution": "The crystal's structure or ground state is in some doubt; see the notes after the results.", "values": {"band_gap_eV": 2.17, "gap_type": "indirect", "valence_top_at": "near k = (0.33, 0.24, 0.14)", "conduction_bottom_at": "Γ", "least_direct_gap_eV": 2.83, "least_direct_gap_at": "Γ", "numerical_error_eV": 0.06, "quasiparticle_weight_at_valence_top": 0.77, "quasiparticle_weight_at_conduction_bottom": 0.8, "gap_between_the_same_states_in_r²SCAN_eV": 1.47, "gap_between_the_same_states_with_bare_exchange_eV": 7.1, "band_gap_with_spin_orbit_eV": 2.17, "least_direct_gap_with_spin_orbit_eV": 2.81}, "structure": {"cell": {"a": 6.298, "c": 6.549}, "sites": [["In", "2c", "1/3", "2/3", 0], ["Ge", "2e", 0, 0, 0.1782], ["S", "6k", 0.3433, 0, 0.2581]], "relaxed_in": "r²SCAN+rVV10", "starting_structure": "a calculated one from the Alexandria database"}, "ground_state": {"method": "r²SCAN+rVV10", "program": "dft", "energy_above_hull_meV_per_atom": 6, "band_gap_eV": 1.44, "magnetic_order": "none"}, "notes_on_the_results": {"notes": ["G₀W₀ starts from r²SCAN without rVV10, whose gap on this structure is 1.47 eV.", "On 64 k-points, with the screening and the empty bands cut off at 100 eV, G₀W₀'s gap is an unconverged 2.13 eV. Extrapolating the mesh, from 24 and 64 points, changes that by +0.01 eV. Extrapolating the basis, by runs with harder PAW files and cutoffs of up to 260 eV on a coarser mesh, and by a remainder that is fitted to higher cutoffs in small cells, changes it by +0.03 eV. An edge lies between the mesh's points, where the correction is interpolated. The numerical error is about ±0.06 eV, mostly from the basis.", "Spin–orbit coupling changes r²SCAN's gap by under 0.02 eV.", "The remaining notes are on the crystal's structure and ground state.", "The crystal lies 6 meV per atom above another structure of this formula, one from our own calculations in space group R-3."]}, "run_times": {"this_property": ["G₀W₀@r²SCAN quasiparticle energies with their ground state, 4 runs (10 atoms): from 10 s (3 k-points, 556 bands, 100 eV screening cutoff) to 38 s (3 k-points, 1,136 bands, 165 eV screening cutoff) on 4 vCPUs (AMD EPYC), summing to 1.8 min.", "G₀W₀@r²SCAN quasiparticle energies with their ground state, 2 runs (10 atoms): 23 s (4×4×4 k-mesh, 556 bands, 100 eV screening cutoff) and 32 s (3 k-points, 2,194 bands, 260 eV screening cutoff) on 16 vCPUs (AMD EPYC).", "r²SCAN+rVV10 single point with band energies, 2 runs (10 atoms, 4×4×4 k-mesh): 10 s (bands at 2 k-points) and 12 s (bands at 13 k-points) on 4 vCPUs (AMD EPYC).", "r²SCAN single point, 2 runs (10 atoms): 7 s (4×4×4 k-mesh) and 10 s (192 k-points) on 4 vCPUs (AMD EPYC).", "r²SCAN single point with band energies, 3 runs (10 atoms, 4×4×4 k-mesh): from 9 s (bands at 15 k-points) to 14 s (bands at 63 k-points) on 4 vCPUs (AMD EPYC), summing to 33 s.", "r²SCAN+SOC single point with band energies (10 atoms, 4×4×4 k-mesh, with a search for the band edges over many further k-points): 13 s on 16 vCPUs (AMD EPYC).", "Together these used 30 vCPU-minutes."]}}